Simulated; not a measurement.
{"formula": "LiCaAlF6", "space_group": "P-31c", "property": "refractive index and optical absorption", "method": {"name": "r²SCAN by independent particles, moved to HSE06's gap, without excitons, local fields, phonons or spin–orbit coupling", "program": "dft", "known_error": "In our tests on 54 crystals with direct gaps over 1.2 eV, it missed the refractive index measured below the gap by 3% on average, while Abbe numbers were about a quarter too high, and absorption near the edge was often only half the measured."}, "notes": ["The onsets rest on HSE06's gap, which is too narrow in such halides, and leave out excitons, which lower a real edge and so take back part of that error. In our tests on five, that gap lay from 1.5 eV under the measured edge of absorption to 0.3 above it.", "The remaining notes are on the crystal's structure and ground state.", "The gap of a halide in r²SCAN is typically 25 to 35% too narrow, by our tests."], "values": {"refractive_index_at_long_wavelengths": 1.39, "electronic_permittivity": 1.94, "refractive_index_at_589_nm": 1.4, "birefringence_at_long_wavelengths": 0.001, "birefringence_at_589_nm": 0.001, "abbe_number": 130, "onset_of_direct_absorption_at_1_per_μm_eV": 10.39, "onset_above_band_gap_eV": 0.18, "onset_of_direct_absorption_at_10_per_μm_eV": 10.83, "direct_absorption_at_589_nm_per_μm": 0, "efficiency_of_an_ideal_solar_cell_0.5_μm_thick_by_direct_absorption_percent": 0.0}, "measured": ["Measured: refractive index 1.39 (trigonal, single crystal, average index)."], "structure": {"cell": {"a": 4.987, "c": 9.653}, "sites": [["Li", "2c", "1/3", "2/3", 0.25], ["Ca", "2b", 0, 0, 0], ["Al", "2d", "2/3", "1/3", 0.25], ["F", "12i", 0.0284, 0.3755, 0.6434]], "relaxed_in": "r²SCAN", "starting_structure": "a measured one from the Crystallography Open Database"}, "ground_state": {"method": "r²SCAN", "program": "dft", "energy_above_hull_meV_per_atom": 0, "magnetic_order": "none"}, "notes_on_the_results": {"notes": ["Every transition is moved up by 1.41 eV, which makes the least direct gap 10.26 eV, as in HSE06. The band gap in HSE06 is 10.22 eV, and without phonons nothing is absorbed between the two.", "The transition across r²SCAN's least direct gap, at Γ, is weak: its Kane energy 2|p|²/m is 0.19 eV, as a mean over polarisations (0.29 across c and 0.00 along c). That is summed over the 2 transitions within about 0.03 eV of the lowest. The first transition at that point whose mean Kane energy is 1 eV or more lies 0.16 eV higher.", "The polarisations' onsets lie close together: their spread, from where one reaches 1 per μm to where all do, is 0.04 eV.", "Up to 17 eV, the mean ε₂, smoothed, has peaks of 1.6 at 12.5 eV, 1.9 at 13.4 eV, 1.9 at 14.0 eV and 1.1 at 16.4 eV."]}, "run_times": {"this_property": ["HSE06 single point with band energies (18 atoms, 32 k-points, bands at 2 k-points): 17 s on 16 vCPUs (AMD EPYC).", "r²SCAN single point with independent-particle optics, 2 runs (18 atoms, 108 k-points): 10 s (1 k-point for the optics, 53 empty bands) and 3.0 min (71 empty bands) on 4 vCPUs (AMD EPYC).", "Together these used 17 vCPU-minutes."]}}